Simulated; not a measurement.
{"formula": "K2HfH6", "space_group": "P-62m", "property": "point defect", "of": {"defect": "H vacancy", "site": ["H", "3g", 0.6916, 0, 0.5]}, "method": {"name": "DD-RSH-CAM supercell at one k-point, with the atoms held where r²SCAN left them after a search in PBEsol, and corrected for its size", "program": "VASP 6.6.1, with our DFT code for the band gap and the permittivities, and pydefect 0.10.1 for the correction", "known_error": "Seven anion vacancies' levels were 0.2 eV from measured ones on average."}, "notes": ["The remaining notes are on the crystal's structure and ground state.", "The gap in r²SCAN is typically 20 to 30% too narrow, by our tests."], "caution": "Some of these results are doubtful; see the notes after them.", "structure": {"cell": {"a": 6.318, "c": 3.257}, "sites": [["K", "2c", "1/3", "2/3", 0], ["Hf", "1b", 0, 0, 0.5], ["H", "3f", 0.1972, 0, 0], ["H", "3g", 0.6916, 0, 0.5]], "relaxed_in": "r²SCAN", "starting_structure": "a guess, made by putting other elements into another crystal's structure, and relaxing or resizing it with learned potentials"}, "values": {"host_band_gap_eV": 6.13, "stable_charges": [1, 0, -1], "transition_levels": [{"charges": "+1/0", "above_valence_band_eV": 3.53, "below_conduction_band_eV": 2.6}, {"charges": "0/-1", "above_valence_band_eV": 5.42, "below_conduction_band_eV": 0.71}]}, "ground_state": {"method": "r²SCAN", "program": "our DFT code", "energy_above_hull_meV_per_atom": 0, "magnetic_order": "none"}, "notes_on_the_results": {"notes": ["Charges from +1 to −1 were calculated, in a supercell of 81 atoms whose images lie 9.8 Å apart. There, at one mean-value k-point, away from Γ, VASP relaxed seven defect structures with PBEsol, and then, with r²SCAN, the best at each charge that the defect held. A relaxation stops, often at its first step in the second functional, once it is predicted to gain under 4 meV more in the first or 8 meV in the second, and that gain is counted. One that runs out of steps may have up to 50 meV left. The size correction (after Kumagai and Oba) uses a static permittivity of 5.9 to 8.9 by axis. Of two sites it is on the one that is lowest at a charge of +1, by 0.28 eV in PBEsol. Its other charges were started only there, and on another site its levels may differ.", "VASP then ran DD-RSH-CAM on three of the defect's structures and on the perfect cell, with the atoms held. Those are the states that were stable in r²SCAN or might become so, and the hybrid hasn't tested any other charge. The valence-band top is the perfect cell's highest level, moved by r²SCAN's step from its k-point to the true top, and the gap of 6.1 eV is DD-RSH-CAM's by our DFT code. These values leave out spin–orbit coupling, which narrows the ground state's gap by 0.10 eV. DD-RSH-CAM's share of exact exchange falls from 100% at short range to 28% at long range, which is the inverse of the crystal's electronic permittivity, and is half way between at 0.4 Å. Where a band edge is made of d levels whose shell isn't full, DD-RSH-CAM's gap can be far too wide: by 1 to 3 eV in the monoxides from MnO to NiO (Liu et al., 2020, J. Phys.: Condens. Matter 32, 015502). In our tests it is 0.7 eV too wide in TiO₂, whose shell is empty, and in LiCoO₂, whose cobalt has no moment, it is 6.5 eV where HSE06 gives 4.2.", "As the Fermi level rises through the gap, the defect's charge goes from +1 to 0, then −1. (+1/0) lies 3.53 eV above the valence-band top and 2.60 eV below the conduction-band bottom. (0/−1) lies 5.42 eV above the valence-band top and 0.71 eV below the conduction-band bottom.", "Counting from the valence-band top, the study from r²SCAN's energies, in HSE06's gap of 4.9 eV, has (+1/0) at 2.81 eV; (0/−1) at 4.59 eV. That puts (+1/0) 2.07 eV and (0/−1) 0.29 eV below HSE06's conduction-band bottom.", "At a charge of +1, its nearest Hf (at first 1.95 Å away) moves about 0.25 Å outwards, and its 4 nearest H (at first 2.36 Å away) move about 0.15 Å inwards. At a charge of 0, with one unpaired electron and 76% of the atoms' spin on one Hf, its nearest Hf (at first 1.95 Å away) moves about 0.15 Å outwards, and its 4 nearest H (at first 2.36 Å away) move about 0.05 Å inwards. At a charge of −1, its nearest Hf (at first 1.95 Å away) moves about 0.15 Å outwards, and its 4 nearest H (at first 2.36 Å away) move about 0.05 Å inwards.", "In the study in r²SCAN, the last electron at a charge of −1 is bound hardly more deeply, if at all, than one that traps itself in the perfect crystal, which gains perhaps 0.20 eV with its self-interaction avoided. So it may belong or pass to the host, and that charge may not be stable."]}, "run_times": {"this_property": ["Our DFT code, r²SCAN DFPT permittivity and Born charges with their ground state (9 atoms, 112 k-points, further k-points of its own for the field's response): 22 s on 4 vCPUs (Intel Xeon).", "Our DFT code, RPA@r²SCAN dielectric matrix at one q-point with its ground state (9 atoms, 12 k-points, 1,010 empty bands, 150 eV screening cutoff): 19 s on 16 vCPUs (Intel Xeon).", "Our DFT code, DD-RSH-CAM single point (9 atoms, 54 k-points): 23 s on 16 vCPUs (Intel Xeon).", "Our DFT code, DD-RSH-CAM's screened stand-in single point with band energies (9 atoms, 54 k-points, bands at 4 k-points): 19 s on 16 vCPUs (Intel Xeon).", "Our DFT code, r²SCAN single point (9 atoms, 112 k-points): 7 s on 4 vCPUs (Intel Xeon).", "Our DFT code, HSE06 single point with band energies (9 atoms, 54 k-points, bands at 4 k-points): 17 s on 16 vCPUs (Intel Xeon).", "Our DFT code, r²SCAN single point with band energies (9 atoms, 225 k-points, bands at 4 k-points): 13 s on 4 vCPUs (Intel Xeon).", "Our DFT code, r²SCAN DFPT Γ-point phonons, permittivity and Born charges with their ground state (9 atoms, 112 k-points, further k-points of its own for the field's response): 12 s on 16 vCPUs (Intel Xeon).", "pydefect, finite-size charge corrections, 8 runs: 2 to 4 s each on 4 vCPUs, summing to 19 s.", "Its runs, timed or not, include those on the perfect crystal, and the semilocal search for the defect's structures."]}}